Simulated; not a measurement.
{"material": "monolayer BiOBr on Au(100)", "family": "contacts to monolayer semiconductors", "design": {"channel": "BiOBr", "contact": "Au", "face": "(100)"}, "system": "monolayer BiOBr on Au(100)", "channel": "BiOBr", "contact": "Au", "contact_structure": "fcc", "contact_face": "(100)", "method": "One unstrained sheet on a slab of the contact, relaxed in r²SCAN+rVV10 by our DFT code, with 0.1 eV of Gaussian smearing, from a structure that the learned potential PET-MAD had chosen and relaxed. The Fermi level and the electrostatic potential are from r²SCAN+rVV10 single points in our DFT code. The work of separation is from r²SCAN+rVV10 single points on the whole and its two parts, in our DFT code. The free sheet's HSE06 band edges, from our DFT code, with spin–orbit shifts from HSE06 runs with and without the coupling in our DFT code, are placed by the electrostatic potential at the sheet's innermost atoms. The values are the cells' weighted mean. The check against measurements used spin–orbit shifts from r²SCAN+rVV10 in VASP, and wasn't repeated with the shifts that are used here.", "check_against_measurements": {"summary": "Against published spectra of 18 monolayers on clean conductors (such as those of Bruix et al.), hole barriers were 0.20 eV off (root mean square, and 0.64 at worst), and the change from one channel to another 0.13 eV off, while three monolayer transistors' electron barriers (Xing et al. and Liu et al.) were 0.16 to 0.63 eV under the calculated ones. The change from one contact to another is much less sure: in those spectra it was 0.23 eV off, no better than predicting no change (0.20), and in devices, mostly of thicker flakes that were calculated as one sheet, it was 0.34 eV off against 0.42, a gain that rests on one laboratory's series, with only 5 of 14 large calculated changes measured at half their size or more. One more measured contact gave no result, as its relaxation didn't settle. A later comparison, with one spectrum each of MoSSe, WSSe, PtTe₂, phosphorene, arsenene and PbI₂ (such as that of Sakano et al.), was worse: their hole barriers were 0.38 eV off (0.73 for phosphorene), and a change of channel 0.41 eV, against 0.73 for predicting none. Beyond those, only the dichalcogenides of Mo and W, PtSe₂, InSe and GaSe were compared. The other properties, the metallic compounds and most of the other contacts weren't.", "properties": {"electron barrier": {"bar": "missed, with an error of 0.23 eV in a change of contact in spectra, against 0.20 for predicting no change, though it met the bar in devices and, over all the spectra, for a change of channel", "least_change_taken_as_resolved": "0.45 eV"}, "hole barrier": {"bar": "missed, with an error of 0.23 eV in a change of contact in spectra, against 0.20 for predicting no change, though it met the bar in devices and, over all the spectra, for a change of channel", "least_change_taken_as_resolved": "0.45 eV"}}, "failed": {"a barrier's change between two contacts, against spectra": "an error in a change of 0.23 eV, against a bar of 0.40 and 0.20 for predicting no change, though it beat that against devices"}}, "limits": "This is an ideal, clean and static contact to an undoped sheet, unlike a metal that is evaporated straight onto one. The free sheet's edges are moved rigidly, which leaves out the contact's screening of the gap and the mixing of their states. Barriers read from transistors can be far lower. Only pure Fe, Co and Ni have spin, and no charge density wave is looked for, though a contact's free top layer can relax into one. The sheet can shift one thin slab's work function by up to about 0.3 eV.", "caution": "Some of these results are doubtful; see the notes after them.", "definitions": "The electron barrier is the sheet's conduction edge less the Fermi level, and the hole barrier the Fermi level less its valence edge. The spacing is between the two facing planes of atoms. The work of separation parts the two without letting either relax.", "free_sheet": {"structure": "matlockite type", "lattice_A": [3.898, 3.898], "ionisation_energy_eV": 7.879, "electron_affinity_eV": 4.886}, "values": {"electron_barrier_eV": -0.299, "hole_barrier_eV": 3.292, "work_function_of_slab_underside_eV": 5.139, "vacuum_level_change_on_adding_sheet_eV": -0.521, "rigid_work_of_separation_J_per_m2": 0.415, "spacing_between_outer_planes_A": 2.983}, "cells": [{"contact_thickness": "5 planes", "contact_strains": [0.0023, 0.0023], "area_A2": 75.99, "weight": 0.5, "values": {"electron_barrier_eV": -0.305, "hole_barrier_eV": 3.298, "work_function_of_slab_underside_eV": 5.115, "vacuum_level_change_on_adding_sheet_eV": -0.502, "rigid_work_of_separation_J_per_m2": 0.413, "spacing_between_outer_planes_A": 2.981}, "largest_force_eV_per_A": 0.012, "structure_from_learned_potential": {"cell_A": [[3.898, 7.797, 0.0], [-7.797, 3.898, 0.0], [0.0, 0.0, 30.913]], "symbols": ["Bi", "Br", "Bi", "O", "O", "Br", "Bi", "Br", "Bi", "O", "O", "Br", "Bi", "Br", "Bi", "O", "O", "Br", "Bi", "Br", "Bi", "O", "O", "Br", "Bi", "Br", "Bi", "O", "O", "Br", "Au", "Au", "Au", "Au", "Au", "Au", "Au", "Au", "Au", "Au", "Au", "Au", "Au", "Au", "Au", "Au", "Au", "Au", "Au", "Au", "Au", "Au", "Au", "Au", "Au", "Au", "Au", "Au", "Au", "Au", "Au", "Au", "Au", "Au", "Au", "Au", "Au", "Au", "Au", "Au", "Au", "Au", "Au", "Au", "Au"], "positions_A": [[-4.735, 4.593, 22.311], [-2.786, 6.543, 23.912], [-2.786, 6.542, 19.808], [-4.735, 6.544, 21.042], [-2.785, 4.593, 21.039], [-4.711, 4.598, 18.138], [-4.734, 8.493, 22.31], [-2.785, 10.44, 23.913], [-2.786, 10.44, 19.806], [-4.735, 10.441, 21.039], [-2.79, 8.494, 21.042], [-4.741, 8.508, 18.136], [-0.837, 0.694, 22.313], [1.113, 2.643, 23.912], [1.109, 2.642, 19.818], [-0.835, 2.642, 21.043], [1.114, 0.696, 21.043], [-0.83, 0.681, 18.139], [-0.838, 4.595, 22.312], [1.111, 6.542, 23.912], [1.11, 6.545, 19.812], [-0.84, 6.539, 21.045], [1.111, 4.592, 21.041], [-0.841, 4.583, 18.135], [-0.838, 8.493, 22.312], [1.112, 10.439, 23.912], [1.109, 10.438, 19.81], [-0.835, 10.444, 21.044], [1.115, 8.49, 21.047], [-0.844, 8.492, 18.179], [-2.59, 7.781, 15.27], [0.021, 6.512, 15.268], [2.585, 5.217, 15.295], [-3.88, 5.223, 15.292], [-1.312, 3.879, 15.293], [1.296, 2.6, 15.254], [-5.21, 2.595, 15.27], [-2.609, 1.318, 15.271], [0.027, -0.014, 15.292], [-3.249, 9.746, 13.236], [-0.65, 8.447, 13.236], [1.949, 7.147, 13.236], [-4.548, 7.147, 13.236], [-1.949, 5.848, 13.236], [0.65, 4.548, 13.236], [-5.848, 4.548, 13.236], [-3.249, 3.249, 13.236], [-0.65, 1.949, 13.236], [0.0, 0.0, 11.149], [-5.198, 2.599, 11.149], [-2.599, 1.3, 11.149], [2.599, 5.198, 11.149], [-2.599, 7.797, 11.149], [0.0, 6.497, 11.149], [1.3, 2.599, 11.149], [-3.898, 5.198, 11.149], [-1.3, 3.898, 11.149], [-0.65, 1.949, 9.058], [-5.848, 4.548, 9.058], [-3.249, 3.249, 9.058], [1.949, 7.147, 9.058], [-3.249, 9.746, 9.058], [-0.65, 8.447, 9.058], [0.65, 4.548, 9.058], [-4.548, 7.147, 9.058], [-1.949, 5.848, 9.058], [-1.3, 3.898, 7.0], [1.3, 2.599, 7.0], [-3.898, 5.198, 7.0], [-2.599, 1.3, 7.0], [0.0, 0.0, 7.0], [-5.198, 2.599, 7.0], [0.0, 6.497, 7.0], [2.599, 5.198, 7.0], [-2.599, 7.797, 7.0]]}, "structure_after_dft": {"cell_A": [[3.898, 7.797, 0.0], [-7.797, 3.898, 0.0], [0.0, 0.0, 30.913]], "symbols": ["Bi", "Br", "Bi", "O", "O", "Br", "Bi", "Br", "Bi", "O", "O", "Br", "Bi", "Br", "Bi", "O", "O", "Br", "Bi", "Br", "Bi", "O", "O", "Br", "Bi", "Br", "Bi", "O", "O", "Br", "Au", "Au", "Au", "Au", "Au", "Au", "Au", "Au", "Au", "Au", "Au", "Au", "Au", "Au", "Au", "Au", "Au", "Au", "Au", "Au", "Au", "Au", "Au", "Au", "Au", "Au", "Au", "Au", "Au", "Au", "Au", "Au", "Au", "Au", "Au", "Au", "Au", "Au", "Au", "Au", "Au", "Au", "Au", "Au", "Au"], "positions_A": [[-4.736, 4.595, 22.278], [-2.788, 6.544, 23.866], [-2.785, 6.543, 19.776], [-4.737, 6.544, 21.023], [-2.787, 4.593, 21.023], [-4.728, 4.597, 18.181], [-4.739, 8.492, 22.277], [-2.787, 10.441, 23.866], [-2.786, 10.438, 19.776], [-4.737, 10.441, 21.023], [-2.789, 8.493, 21.025], [-4.741, 8.499, 18.182], [-0.838, 0.694, 22.278], [1.111, 2.644, 23.867], [1.11, 2.642, 19.776], [-0.838, 2.642, 21.023], [1.113, 0.695, 21.024], [-0.834, 0.689, 18.183], [-0.838, 4.592, 22.277], [1.109, 6.543, 23.866], [1.111, 6.547, 19.775], [-0.84, 6.542, 21.024], [1.109, 4.593, 21.022], [-0.841, 4.588, 18.181], [-0.839, 8.491, 22.28], [1.11, 10.44, 23.866], [1.107, 10.44, 19.776], [-0.837, 10.442, 21.025], [1.111, 8.491, 21.025], [-0.841, 8.492, 18.188], [-2.596, 7.787, 15.2], [0.008, 6.507, 15.2], [2.584, 5.207, 15.203], [-3.892, 5.214, 15.203], [-1.308, 3.882, 15.203], [1.294, 2.597, 15.199], [-5.206, 2.593, 15.201], [-2.612, 1.306, 15.201], [0.018, -0.007, 15.203], [-3.249, 9.746, 13.184], [-0.65, 8.447, 13.184], [1.949, 7.147, 13.184], [-4.548, 7.147, 13.184], [-1.949, 5.848, 13.184], [0.65, 4.548, 13.184], [-5.848, 4.548, 13.184], [-3.249, 3.249, 13.184], [-0.65, 1.949, 13.184], [0.0, 0.0, 11.147], [-5.198, 2.599, 11.147], [-2.599, 1.3, 11.147], [2.599, 5.198, 11.147], [-2.599, 7.797, 11.147], [0.0, 6.497, 11.147], [1.3, 2.599, 11.147], [-3.898, 5.198, 11.147], [-1.3, 3.898, 11.147], [-0.65, 1.949, 9.109], [-5.848, 4.548, 9.109], [-3.249, 3.249, 9.109], [1.949, 7.147, 9.109], [-3.249, 9.746, 9.109], [-0.65, 8.447, 9.109], [0.65, 4.548, 9.109], [-4.548, 7.147, 9.109], [-1.949, 5.848, 9.109], [-1.3, 3.898, 7.092], [1.3, 2.599, 7.092], [-3.898, 5.198, 7.092], [-2.599, 1.3, 7.092], [0.0, 0.0, 7.092], [-5.198, 2.599, 7.092], [0.0, 6.497, 7.092], [2.599, 5.198, 7.092], [-2.599, 7.797, 7.092]]}}, {"contact_thickness": "6 planes", "contact_strains": [0.0023, 0.0023], "area_A2": 75.99, "weight": 0.5, "values": {"electron_barrier_eV": -0.293, "hole_barrier_eV": 3.286, "work_function_of_slab_underside_eV": 5.163, "vacuum_level_change_on_adding_sheet_eV": -0.54, "rigid_work_of_separation_J_per_m2": 0.416, "spacing_between_outer_planes_A": 2.984}, "largest_force_eV_per_A": 0.014, "structure_from_learned_potential": {"cell_A": [[3.898, 7.797, 0.0], [-7.797, 3.898, 0.0], [0.0, 0.0, 33.025]], "symbols": ["Bi", "Br", "Bi", "O", "O", "Br", "Bi", "Br", "Bi", "O", "O", "Br", "Bi", "Br", "Bi", "O", "O", "Br", "Bi", "Br", "Bi", "O", "O", "Br", "Bi", "Br", "Bi", "O", "O", "Br", "Au", "Au", "Au", "Au", "Au", "Au", "Au", "Au", "Au", "Au", "Au", "Au", "Au", "Au", "Au", "Au", "Au", "Au", "Au", "Au", "Au", "Au", "Au", "Au", "Au", "Au", "Au", "Au", "Au", "Au", "Au", "Au", "Au", "Au", "Au", "Au", "Au", "Au", "Au", "Au", "Au", "Au", "Au", "Au", "Au", "Au", "Au", "Au", "Au", "Au", "Au", "Au", "Au", "Au"], "positions_A": [[-4.725, 4.589, 24.423], [-2.777, 6.539, 26.025], [-2.776, 6.538, 21.92], [-4.725, 6.54, 23.154], [-2.775, 4.589, 23.152], [-4.7, 4.594, 20.251], [-4.724, 8.489, 24.422], [-2.775, 10.436, 26.026], [-2.776, 10.436, 21.918], [-4.725, 10.437, 23.152], [-2.78, 8.491, 23.155], [-4.731, 8.504, 20.25], [-0.827, 0.69, 24.425], [1.123, 2.639, 26.025], [1.119, 2.638, 21.929], [-0.824, 2.638, 23.156], [1.124, 0.692, 23.155], [-0.82, 0.677, 20.252], [-0.828, 4.591, 24.424], [1.12, 6.538, 26.025], [1.12, 6.541, 21.925], [-0.83, 6.535, 23.159], [1.121, 4.588, 23.154], [-0.83, 4.579, 20.249], [-0.829, 8.489, 24.425], [1.122, 10.434, 26.025], [1.119, 10.434, 21.923], [-0.825, 10.44, 23.157], [1.124, 8.486, 23.16], [-0.833, 8.488, 20.292], [-2.592, 7.784, 17.382], [0.018, 6.512, 17.38], [2.584, 5.218, 17.404], [-3.882, 5.224, 17.401], [-1.313, 3.88, 17.403], [1.295, 2.602, 17.367], [-5.21, 2.597, 17.382], [-2.609, 1.317, 17.383], [0.026, -0.012, 17.401], [-3.249, 9.746, 15.349], [-0.65, 8.447, 15.349], [1.949, 7.147, 15.349], [-4.548, 7.147, 15.349], [-1.949, 5.848, 15.349], [0.65, 4.548, 15.349], [-5.848, 4.548, 15.349], [-3.249, 3.249, 15.349], [-0.65, 1.949, 15.349], [0.0, 0.0, 13.252], [-5.198, 2.599, 13.252], [-2.599, 1.3, 13.252], [2.599, 5.198, 13.252], [-2.599, 7.797, 13.252], [0.0, 6.497, 13.252], [1.3, 2.599, 13.252], [-3.898, 5.198, 13.252], [-1.3, 3.898, 13.252], [-0.65, 1.949, 11.156], [-5.848, 4.548, 11.156], [-3.249, 3.249, 11.156], [1.949, 7.147, 11.156], [-3.249, 9.746, 11.156], [-0.65, 8.447, 11.156], [0.65, 4.548, 11.156], [-4.548, 7.147, 11.156], [-1.949, 5.848, 11.156], [-1.3, 3.898, 9.057], [1.3, 2.599, 9.057], [-3.898, 5.198, 9.057], [-2.599, 1.3, 9.057], [0.0, 0.0, 9.057], [-5.198, 2.599, 9.057], [0.0, 6.497, 9.057], [2.599, 5.198, 9.057], [-2.599, 7.797, 9.057], [-1.949, 5.848, 7.0], [0.65, 4.548, 7.0], [-4.548, 7.147, 7.0], [-3.249, 3.249, 7.0], [-0.65, 1.949, 7.0], [-5.848, 4.548, 7.0], [-0.65, 8.447, 7.0], [1.949, 7.147, 7.0], [-3.249, 9.746, 7.0]]}, "structure_after_dft": {"cell_A": [[3.898, 7.797, 0.0], [-7.797, 3.898, 0.0], [0.0, 0.0, 33.025]], "symbols": ["Bi", "Br", "Bi", "O", "O", "Br", "Bi", "Br", "Bi", "O", "O", "Br", "Bi", "Br", "Bi", "O", "O", "Br", "Bi", "Br", "Bi", "O", "O", "Br", "Bi", "Br", "Bi", "O", "O", "Br", "Au", "Au", "Au", "Au", "Au", "Au", "Au", "Au", "Au", "Au", "Au", "Au", "Au", "Au", "Au", "Au", "Au", "Au", "Au", "Au", "Au", "Au", "Au", "Au", "Au", "Au", "Au", "Au", "Au", "Au", "Au", "Au", "Au", "Au", "Au", "Au", "Au", "Au", "Au", "Au", "Au", "Au", "Au", "Au", "Au", "Au", "Au", "Au", "Au", "Au", "Au", "Au", "Au", "Au"], "positions_A": [[-4.726, 4.591, 24.368], [-2.777, 6.54, 25.956], [-2.774, 6.539, 21.866], [-4.726, 6.54, 23.114], [-2.777, 4.589, 23.113], [-4.718, 4.593, 20.275], [-4.728, 8.488, 24.367], [-2.776, 10.437, 25.956], [-2.776, 10.434, 21.866], [-4.727, 10.437, 23.113], [-2.778, 8.489, 23.115], [-4.73, 8.495, 20.277], [-0.827, 0.691, 24.368], [1.121, 2.64, 25.956], [1.12, 2.639, 21.867], [-0.828, 2.639, 23.114], [1.123, 0.691, 23.115], [-0.824, 0.686, 20.276], [-0.828, 4.588, 24.367], [1.12, 6.539, 25.956], [1.122, 6.543, 21.865], [-0.829, 6.538, 23.115], [1.12, 4.589, 23.113], [-0.832, 4.584, 20.276], [-0.828, 8.488, 24.37], [1.121, 10.436, 25.956], [1.118, 10.436, 21.866], [-0.827, 10.438, 23.116], [1.122, 8.487, 23.116], [-0.83, 8.488, 20.279], [-2.596, 7.786, 17.291], [0.01, 6.507, 17.291], [2.583, 5.208, 17.294], [-3.89, 5.217, 17.295], [-1.309, 3.881, 17.294], [1.294, 2.598, 17.29], [-5.207, 2.594, 17.291], [-2.611, 1.308, 17.291], [0.02, -0.008, 17.294], [-3.249, 9.746, 15.279], [-0.65, 8.447, 15.279], [1.949, 7.147, 15.279], [-4.548, 7.147, 15.279], [-1.949, 5.848, 15.279], [0.65, 4.548, 15.279], [-5.848, 4.548, 15.279], [-3.249, 3.249, 15.279], [-0.65, 1.949, 15.279], [0.0, 0.0, 13.241], [-5.198, 2.599, 13.241], [-2.599, 1.3, 13.241], [2.599, 5.198, 13.241], [-2.599, 7.797, 13.241], [0.0, 6.497, 13.241], [1.3, 2.599, 13.241], [-3.898, 5.198, 13.241], [-1.3, 3.898, 13.241], [-0.65, 1.949, 11.203], [-5.848, 4.548, 11.203], [-3.249, 3.249, 11.203], [1.949, 7.147, 11.203], [-3.249, 9.746, 11.203], [-0.65, 8.447, 11.203], [0.65, 4.548, 11.203], [-4.548, 7.147, 11.203], [-1.949, 5.848, 11.203], [-1.3, 3.898, 9.162], [1.3, 2.599, 9.162], [-3.898, 5.198, 9.162], [-2.599, 1.3, 9.162], [0.0, 0.0, 9.162], [-5.198, 2.599, 9.162], [0.0, 6.497, 9.162], [2.599, 5.198, 9.162], [-2.599, 7.797, 9.162], [-1.949, 5.848, 7.148], [0.65, 4.548, 7.148], [-4.548, 7.147, 7.148], [-3.249, 3.249, 7.148], [-0.65, 1.949, 7.148], [-5.848, 4.548, 7.148], [-0.65, 8.447, 7.148], [1.949, 7.147, 7.148], [-3.249, 9.746, 7.148]]}}], "notes_on_the_results": {"notes": ["in the slab's own method the sheet's conduction edge lies at −0.12 eV from the Fermi level, so with 0.1 eV of smearing electrons enter that band and hold the Fermi level there; the electron barrier uses HSE06's edge with its spin–orbit shift, which lies at −0.18 eV from that one", "a negative electron barrier means that there is none, and its size is overstated, by up to 0.18 eV, since in the slab's own method, which has no spin–orbit coupling, that band begins to fill so much later"]}, "run_times": ["starting structure from the learned potential PET-MAD, 2 runs (75 to 84 atoms): 36 to 39 s each on 16 vCPUs (AMD EPYC).", "r²SCAN+rVV10 relaxation in our DFT code, 2 runs (75 to 84 atoms): 363 to 452 s each on 16 vCPUs (AMD EPYC).", "r²SCAN+rVV10 single point in our DFT code, 2 runs (75 to 84 atoms): 124 to 205 s each on 60 vCPUs (AMD EPYC).", "r²SCAN+rVV10 single points on the whole and its two parts in our DFT code, 2 runs (75 to 84 atoms): 166 to 169 s each on 16 vCPUs (AMD EPYC).", "HSE06 run on the free sheet of BiOBr for its spin–orbit shifts, without the coupling, started from r²SCAN, in our DFT code (6 atoms): 557 s on 16 vCPUs (Intel Xeon).", "HSE06 run on the free sheet of BiOBr for its spin–orbit shifts, with the coupling, started from r²SCAN, in our DFT code (6 atoms): 3,389 s on 16 vCPUs (Intel Xeon)."]}